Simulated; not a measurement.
{"formula": "Sr3Ag4In4", "space_group": "Immm", "property": "surface energy and work function", "of": {"face": "(0 0 1)", "termination": "half a plane of SrAg2, with Sr at 2.02 Å beneath it as cut"}, "method": {"name": "r²SCAN on a slab", "program": "dft", "known_error": "In our r²SCAN tests, work functions were 0.2 eV too low on average and up to 0.7 (37 faces of 16 crystals), and five elements' mean surface energies within 21% of measurement; compounds' are untested."}, "notes": ["The surface stress is rough: in our test on one face of a metal, it went from 0.8 to 1.9 N/m with the mesh and the thickness.", "The cut leaves half of one plane on each side, and a face that ends in a whole plane can have very different values.", "The cut breaks 19.0 Sr–Ag (3.41 to 3.42 Å), 10.9 Sr–In (3.88 Å), 5.4 Ag–In (2.86 Å) and 2.7 Sr–Sr (4.03 Å) bonds per nm², for the two new faces together.", "The slab is bare and stoichiometric. A learned potential (PET-OMat) chose its cut and starting positions, from which r²SCAN relaxed it. A reconstruction may have been missed, and no other thickness was tried."], "structure": {"cell": {"a": 4.697, "b": 7.832, "c": 15.77}, "sites": [["Sr", "2a", 0, 0, 0], ["Sr", "4j", 0.5, 0, 0.3722], ["Ag", "4h", 0, 0.1837, 0.5], ["Ag", "4i", 0, 0, 0.2169], ["In", "8l", 0, 0.3057, 0.3293]], "relaxed_in": "r²SCAN", "starting_structure": "a calculated one from the Alexandria database", "slab": {"atoms": 44, "thickness_A": 15.8, "surface_cell": {"a": 9.13, "b": 9.13, "gamma": 61.9}}}, "values": {"surface_energy_J_per_m2": 0.72, "work_function_eV": 3.13, "tensile_surface_stress_averaged_over_directions_N_per_m": 0.2, "outer_atoms_move_out_from_slab_middle_A": {"Ag": -0.16, "Sr": -0.49}}, "ground_state": {"method": "r²SCAN", "program": "dft", "energy_above_hull_meV_per_atom": 41, "magnetic_order": "none"}, "notes_on_the_results": {"notes": ["Another cut of this face gives 0.67 J/m²."]}, "run_times": {"this_property": ["The learned potential PET-OMat, first guess at the structure, which DFT may not use (11 atoms): 10 s on 4 vCPUs (AMD EPYC).", "The learned potential PET-OMat, screening and relaxations of candidate slabs, 3 runs (at most 112 atoms): from 44 s (1 face) to 5.4 min (13 faces) on 16 vCPUs, summing to 6.9 min.", "r²SCAN relaxation in a fixed cell, 4 runs (cell with vacuum): from 38 s (22 atoms, 40 k-points, 5 steps) to 2.5 min (44 atoms, 16 k-points, 5 steps) on 16 vCPUs (Intel Xeon), summing to 5.4 min.", "r²SCAN single point, 8 runs: from 29 s (11 atoms, 784 k-points) to 2.4 min (44 atoms, 36 k-points, cell with vacuum) on 16 vCPUs (Intel Xeon), summing to 10 min.", "Together these used 6.0 vCPU-hours.", "These runs were for 4 cuts of its faces together."]}}